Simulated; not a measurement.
{"formula": "NaCeIn2Br6", "space_group": "R3", "property": "Bader charges", "method": {"name": "r²SCAN+U (U = 1 eV on Ce), with Bader's analysis of the density", "program": "our DFT code", "known_error": "In our tests on over 100 crystals, our DFT code's and VASP's mean charges of an element differed by 0.01 e in the median, and by about 0.3 e at most, in perchlorates, where our DFT code's match a calculation with all the electrons."}, "notes": ["A Bader charge is not an oxidation state: in a salt it's usually smaller, and in an alloy it also counts how the atoms share the space.", "Our own script averages the atoms' charges, and gives any maximum of the density on a bond between two like atoms of a non-metal or metalloid to those atoms.", "The remaining notes are on the crystal's structure and ground state.", "In our tests on UO₂, CeO₂ and CeF₃, the gap in r²SCAN+U was about 1 to 3 eV too narrow (against the measured gaps in Chen and Kaltsoyannis, J. Phys. Chem. C 126, 11426, 2022; Lukens et al., Chemical Science, 2023; and Itoh et al., Journal of Luminescence, 2009).", "r²SCAN+U can choose the wrong magnetic order, or give one to a crystal that really has none."], "caution": "The crystal's structure or ground state is in some doubt; see the notes after the results.", "structure": {"cell": {"a": 8.008, "c": 19.684}, "sites": [["Na", "3a", 0, 0, 0], ["Ce", "3a", 0, 0, 0.4957], ["In", "3a", 0, 0, 0.282], ["In", "3a", 0, 0, 0.7862], ["Br", "9b", 0.0844, 0.3457, 0.5708], ["Br", "9b", 0.0819, 0.7244, 0.0688]], "relaxed_in": "r²SCAN+U (U = 1 eV on Ce)", "starting_structure": "a calculated one from the Alexandria database"}, "values": {"mean_charges_e": {"Na": 0.88, "Ce": 1.99, "In": 0.76, "Br": -0.73}, "mean_basin_volumes_Å3": {"Na": 9.9, "Ce": 21.1, "In": 35.2, "Br": 43.0}}, "ground_state": {"method": "r²SCAN+U", "program": "our DFT code", "energy_above_hull_meV_per_atom": 35, "magnetic_order": "ferromagnetic", "kind_of_order_is_decided_in_this_method": false}, "notes_on_the_results": {"notes": ["The remaining notes are on the crystal's structure and ground state.", "The magnetic order is undecided, since the lowest states are too close to rank with confidence. The spins lie 8.0 Å or more apart and hardly couple, so they would be paramagnetic at all but the lowest temperatures."]}, "run_times": {"this_property": ["Our DFT code, r²SCAN+U single point with Bader charges (10 atoms, 128 k-points, spin-polarised): 39 s on 16 vCPUs (Intel Xeon)."]}}